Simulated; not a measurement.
{"formula": "PbRuO3", "space_group": "Pnma", "property": "relaxed structure and formation energy", "method": {"name": "r²SCAN", "program": "dft", "known_error": "On oxides and halides in our tests, it missed measured formation enthalpies by 0.07 eV per atom and volumes by 1% on average. Its competing phases and elements may have used one too. Put on one zero, their energies agreed within 0.13 meV per atom in nine of ten, but about one magnetic run in fifty ended in another state."}, "notes": ["DFT took every step of the relaxation. No distortion of lower symmetry was looked for, except any that an order of spins or orbitals brings, so the crystal may be unstable against one.", "The values with spin–orbit coupling rest on a further run, with no atom moved and the spins started along c. All the others leave it out. In our tests on four compounds of Pb, formation energies lay 0.12 eV per atom below measured enthalpies on average without the coupling, and 0.03 below with it.", "The hull is built from a list of measured and predicted phases of these elements, in the same method. Most of those were relaxed by a learned potential and then loosely by DFT, which in a few left the potential's cell as it was.", "In our tests the cohesive energies of 22 transition metals missed by 0.4 eV per atom on average, and a compound carries its elements' errors in proportion.", "Without spin–orbit coupling, which lowers free atoms of Tl, Pb, Bi and Po, the cohesive energy is too high.", "The states at the Fermi level are averaged over about 0.1 eV.", "A label such as O1 counts that element's sites, in the structure's order.", "The formation energy is relative to fcc Pb, hcp Ru and O₂ molecules.", "Without a U, r²SCAN can turn an insulating oxide or halide with moments into a metal.", "The magnetic orders were compared without spin–orbit coupling, which is strong on Ru, and can change which is lowest.", "r²SCAN can give a metal moments that are too large, or that the real one lacks, and can choose the wrong order."], "values": {"formation_energy_eV_per_atom": -1.129, "energy_above_hull_meV_per_atom": 103, "cohesive_energy_eV_per_atom": 4.66, "band_gap_eV": 0.0, "states_at_fermi_level_per_eV_per_atom": 0.27, "unenhanced_sommerfeld_coefficient_mJ_per_K2_per_mol_of_atoms": 0.65, "density_g_per_cm3": 9.56, "volume_Å3_per_atom": 12.38, "magnetic_order": "ferromagnetic", "kind_of_order_is_decided_in_this_method": true, "net_moment_μB_per_formula_unit": 2.0, "formation_energy_with_spin_orbit_eV_per_atom": -1.064, "band_gap_with_spin_orbit_eV": 0.0, "states_at_fermi_level_with_spin_orbit_per_eV_per_atom": 0.28, "dimensions_of_bonding": 3, "is_polar": false, "nearest_neighbours_Å": {"Ru–O": 2.0, "Pb–O": 2.51}, "neighbours": {"Pb": "9 O at 2.51 to 2.90 Å [3 more O at 3.13 to 3.15 Å]", "Ru": "6 O (2 at 2.00 and 4 at 2.01 Å) [RuO₆ octahedron]", "O1": "2 Ru at 2.00 Å (160° apart) and 3 Pb (1 at 2.52, 1 at 2.73 and 1 at 2.90 Å)", "O2": "2 Ru at 2.01 Å (162° apart) and 3 Pb (1 at 2.51, 1 at 2.66 and 1 at 2.88 Å)"}, "shortest_distances_of_other_pairs_Å": {"Pb–Ru": 3.36, "Pb–Pb": 3.91, "Ru–Ru": 3.93}, "lowest_mixture_of_other_formulas": [{"formula": "Pb4Ru4O13", "space_group": "F-43m", "share_of_atoms": 0.933, "formation_energy_eV_per_atom": -1.261, "structure_is_from": "the Materials Project"}, {"formula": "PbO", "space_group": "P4/nmm", "share_of_atoms": 0.044, "formation_energy_eV_per_atom": -1.248, "structure_is_from": "the Materials Project"}, {"formula": "Ru", "share_of_atoms": 0.022}], "energy_above_that_mixture_meV_per_atom": 103}, "structure": {"cell": {"a": 5.58, "b": 7.862, "c": 5.642}, "sites": [["Pb", "4c", 0.0124, 0.25, 0.4928], ["Ru", "4a", 0, 0, 0], ["O", "4c", -0.0035, 0.25, 0.9383], ["O", "8d", 0.2305, 0.5353, 0.7308]], "relaxed_in": "r²SCAN", "before_relaxation": {"source": "a calculated one from the Materials Cloud three-dimensional crystals database, as copied in the data set Massive Atomic Diversity", "space_group": "Pnma", "cell": {"a": 5.519, "b": 7.821, "c": 5.585}, "sites": [["Pb", "4c", 0.0209, 0.25, 0.4942], ["Ru", "4a", 0, 0, 0], ["O", "4c", 0.0036, 0.25, 0.929], ["O", "8d", 0.2178, 0.5377, 0.7184]]}}, "notes_on_the_results": {"notes": ["Through its 9 O, Pb shares faces with 2 Ru, edges with 6 Pb and 6 Ru, and corners with 6 Pb. Through its 6 O, Ru shares faces with 2 Pb, edges with 6 Pb, and corners with 6 Ru (Ru–O–Ru 160 to 162°).", "Another structure of this formula, one built by analogy with a form of PbOsO₃, in space group Fd-3m, lies 37 meV per atom below the crystal. That structure has a formation energy of −1.165 eV per atom and 13.6 Å³ per atom, and is listed with 20 atoms in its primitive cell. On its own mesh of k-points, that structure's gap is zero in r²SCAN (a full calculation may find another magnetic order, and a gap that differs by about 1 eV).", "It has no gap, as the valence and conduction bands overlap, by at least 0.60 eV.", "With spin–orbit coupling it has no gap, as the valence and conduction bands, of both spins together, overlap by at least 0.48 eV. Without it there is none, as they overlap by at least 0.54 eV. The two overlaps come from different k-points, so a change in them needn't all be the coupling's."]}, "run_times": {"relaxation_and_ground_state": ["r²SCAN single point, 41 runs: from 7 s (20 atoms, 120 k-points, light settings) to 3.1 min (40 atoms, 60 k-points, spin-polarised, light settings) on 4 vCPUs, summing to 42 min.", "r²SCAN single point, 7 runs (spin-polarised): from 13 s (40 atoms, 3×3×3 k-mesh) to 44 s (80 atoms, 48 k-points, light settings) on 16 vCPUs, summing to 3.0 min.", "r²SCAN single point, 5 runs (40 atoms, spin-polarised): from 3 s (54 k-points, light settings) to 7 s (200 k-points) on one H100 GPU, summing to 22 s.", "r²SCAN relaxation, 13 runs (spin-polarised): from 29 s (20 atoms, 150 k-points, 7 steps) to 7.9 min (40 atoms, 256 k-points, 6 steps) on 16 vCPUs, summing to 37 min.", "r²SCAN relaxation, 13 runs (spin-polarised): from 4 s (20 atoms, 150 k-points, 5 steps) to 18 s (80 atoms, 128 k-points, 9 steps) on one H100 GPU, summing to 2.1 min.", "r²SCAN relaxation (20 atoms, 72 k-points, spin-polarised, 5 steps): 32 s on 4 vCPUs (AMD EPYC 9R14).", "r²SCAN single point with band energies, 3 runs (20 atoms, 512 k-points, spin-polarised): from 20 s (bands at 30 k-points) to 38 s (bands at 8 k-points) on 16 vCPUs, summing to 95 s.", "r²SCAN single point with band energies, 2 runs (20 atoms, 512 k-points, spin-polarised): 49 s (bands at 40 k-points) and 2.9 min (bands at 47 k-points) on 4 vCPUs.", "r²SCAN single point with density of states (20 atoms, 90 k-points, 720-point k-mesh for the density of states, spin-polarised): 74 s on 4 vCPUs (Intel Xeon 6975P-C).", "r²SCAN+SOC single point with density of states (20 atoms, 90 k-points, 720-point k-mesh for the density of states): 7.3 min on 16 vCPUs (Intel Xeon).", "r²SCAN+SOC single point with band energies (20 atoms, 90 k-points, bands at 22 k-points): 21 min on 4 vCPUs (Intel Xeon Platinum 8259CL).", "Together these used 18 vCPU-hours and 2.5 min of an H100."]}}